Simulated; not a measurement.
{"defect": "a vacancy of O", "passivant": "F", "place": "1.0 Å into the β-Ga₂O₃ from interface 1, β-Ga₂O₃(-201) under amorphous SiO₂", "stack": "amorphous SiO₂ on β-Ga₂O₃(-201)", "series": ["the passivants of one O vacancy (at O124, a vacancy of O) in a stack of amorphous SiO₂ on β-Ga₂O₃(-201), by the passivant"], "model": "The clean cell has 249 atoms and is 10.6 × 10.6 Å in the plane. It repeats 14 Å of β-Ga₂O₃ and 13 Å of amorphous SiO₂, with no vacuum. The periodic stack has 14 Å of β-Ga₂O₃(-201), at its own lattice, and 13 Å of amorphous SiO₂, with two abrupt interfaces and no hydrogen. The glass was melted and quenched between the crystal's faces, with springs to keep the crystal whole, on the learned potential NEP89, and then annealed on the learned potential PET-MAD, while a restraint kept the layers from polarising along the normal. This one was chosen from 8 that r²SCAN relaxed, by their energies, gaps, built-in fields and odd coordinations. r²SCAN aged it by keeping whichever of 210 local disturbances lowered it, and relaxed its atoms and its period. In r²SCAN its highest filled orbital is a tail state, mostly on one O atom. It is one model of many possible local structures. In HSE06 the clean stack has filled states on O up to 0.4 eV over the crystal's valence edge, which can take a hole from a defect.", "method": "Plane-wave PAW DFT in our DFT code, with waves that fade out about a cutoff of 510 eV and end at 561, the one k-point (¼, ¼, ¼) and 0.01 eV of Gaussian smearing. The meta-GGA r²SCAN and the screened hybrid HSE06 each relaxed all the atoms, at a fixed lattice. The learned potential PET-MAD, which knows no charge, relaxed 52 starts of the bare defect and 44 with the passivant, and proposed their forms. Rough neutral single points, and then the relaxed states' orbitals, suggested which charges could be stable with the Fermi level between about -0.9 and 5.8 eV on HSE06's scale below. No charge past ±4 was tried, nor past ±2 in a cell that differs from the clean one only by an O atom or an added H. r²SCAN relaxed the likeliest forms, and any that were built by rule, with the charge +2, +1 or 0 when bare and +1 or 0 with the passivant. In each charge that the bare defect or the passivated one held, it also relaxed any new form among the lowest two that another learned potential found from those forms and 32 or more distortions. For the bare and the passivated defect that search had two rounds, whose starts and forms are counted together, repeats included. The second had more and other distortions, and handed up to twice as many forms to r²SCAN. In the end, in the model of the images, one Gaussian and its dipole were replaced, unless that gave a lower energy, by three Gaussian charges of either sign, at the defect's centre and 4 Å above and below it, which add up to its own and are fitted to the far atoms' potential. The forms were then ranked again. HSE06 relaxed the lowest of them, and further starts. Each charge's lowest state was then solved again with a free spin and a search for lower electronic states. A charge counts only if it stays at the defect, and its periodic images are removed by this study's own solution of Komsa and Pasquarello's model for layered dielectrics. The single points are only of the charges that HSE06 holds. So small a cell can't show a shallow level. A layer's band edges are calculated apart, in the same functional on a k-mesh, and lined up by the potential at its inner atoms. They are the bulk material's, and lack a thin layer's confinement, though a monolayer's are those of the lone sheet. A crystal's have r²SCAN's shift from spin–orbit coupling, which nothing else has, and a glass's lie in the tails of its bands. No energy has vibrations or temperature.", "known_errors": "Against 10 measured activation energies of H₂'s reaction with dangling bonds and of the H's loss, with zero-point terms, HSE06 was 0.35 eV off on average (16% of their size). That missed our marks, but beat predicting no change between like cases. The others' mean misses were: HISS 0.36 eV (17%), r²SCAN 0.39 eV (18%). At the Si and Ge of a channel, its barriers counted from H₂ in the gas were on average 0.33 eV too low (21%), and its energies to free an H atom 0.48 eV too high (18%). Some of the measured barriers count from H₂ dissolved in the oxide, which could move that first error by 0.1 eV (6%) either way. Those are all in Si, SiGe, SiC or SiO₂, and no other material's, passivant's or step's energy was checked. r²SCAN's anharmonic X–H stretches were on average 2.6% from 12 measured ones, some of them on free surfaces. That failed our check, as it did no better between like cases than predicting no change. Against 10 measured levels of dangling bonds at Si and SiC under SiO₂, HSE06 was 0.58 eV off on average (28% of the gap). That failed our check, as it did no better between like cases than predicting no change. On Si its +1/0 levels were on average 0.31 eV too low (28%), and its 0/−1 levels 0.13 eV too high (12%). On SiC those of a C adatom over a second-layer C, which may not be the measured centre, were 2.01 eV too high (62%). Against 46 measured levels of main-group defects in bulk crystals, placed in the middle of such stacks' channels, HSE06 gave a value for 43, and was 0.13 eV off on average (7% of the gap). That missed our marks, but beat predicting no change between like cases. Against 24 measured levels of transition metals placed likewise, HSE06 was 0.18 eV off on average (13% of the gap). That passed our check. Against 9 measured levels in insulators, which are less surely assigned, HSE06 gave a value for 7, and was 0.54 eV off on average (8% of the insulator's calculated gap), mostly too low. That missed our marks, but beat predicting no change between like cases. Against 36 measured valence offsets at insulators, HSE06 was 0.73 eV off on average (36% of their size), mostly too low. That missed our marks, but beat predicting no change between like cases. HSE06's isotropic hyperfine couplings were a median of 22% from 9 measured ones. That missed our marks, but beat predicting no change between like cases. This stack's HSE06 barrier for holes from β-Ga₂O₃ into amorphous SiO₂, as a mean over its interfaces, is 0.39 eV (39%) under the median of 3 laboratories' measurements, which span 0.8 eV. A 4×4 k-mesh moved r²SCAN's formation energies of seven defects by up to 0.03 eV (about 1%) in a stack on Si that is 12 Å wide, and a Si vacancy's by 0.18 eV (about 5%) in one of 11 Å. The search for forms had one round unless the method says two, and it can miss a lower one, above all in a glass. After one round, a harder search put some charge over 0.1 eV lower in r²SCAN in 18 of 70 random defects, by 0.55 eV on average (19% of those formation energies) and up to 1.3. After two, a third round did so in 8 of 50 others, by 0.47 eV on average (23% of those formation energies) and up to 1.0. A state with fewer than two unpaired electrons had our DFT code's light search for lower electronic states, and its standard one lowered none of 180 such states. In 139 defects, VASP's r²SCAN levels on the same structures differed by 0.02 eV on average (0.8% of the first layer's HSE06 gap). In 73 cases drawn at random, a wider search from another seed found a passivated form over 0.1 eV lower in r²SCAN for 21, by up to 3.44 eV (74% of its binding energy). In 69 cases, VASP's r²SCAN binding energy on the same structures differed by 0.03 eV on average (0.5%).", "notes": ["The lone interstitial: In HSE06's charge 0 it brings the new bond Si167–F250. In HSE06's charge −1 it brings the new bonds Ga56–O245, Si167–F250 and Si175–O210.", "With the passivant: Other charges were tried only in r²SCAN, which gave none that HSE06 took up. This cell can't show a shallow level."], "conventions": "Edges, levels and orbitals count from each functional's own valence edge of β-Ga₂O₃, where that layer comes nearest to the bare defect, though a lone interstitial inside that layer counts from the edge at its own place. A built-in field makes that edge vary with depth, which moves any energy that changes the charge. A binding energy is what it takes to remove the passivant, and a reaction energy is negative where passivation gives energy off. An energy at an edge or at mid-gap has the Fermi level there in β-Ga₂O₃, and each defect in its lowest held charge. Atoms keep their numbers in the clean stack, added ones follow those, and z runs across the layers. Each near atom is at its periodic image nearest the defect, so a bond may cross the cell's edge. An IAO charge is an atom's charge in our DFT code's intrinsic atomic orbitals.", "band_edges_eV": {"HSE06": {"β-Ga₂O₃": {"valence": 0.0, "conduction": 4.19}, "amorphous SiO₂": {"valence": -0.86, "conduction": 6.62}}, "HISS": {"β-Ga₂O₃": {"valence": 0.0, "conduction": 5.35}, "amorphous SiO₂": {"valence": -0.9, "conduction": 7.64}}, "TASK": {"β-Ga₂O₃": {"valence": 0.0, "conduction": 4.22}, "amorphous SiO₂": {"valence": -0.95, "conduction": 7.54}}, "r²SCAN": {"β-Ga₂O₃": {"valence": 0.0, "conduction": 3.02}, "amorphous SiO₂": {"valence": -0.86, "conduction": 5.5}}, "G₀W₀ from HSE06, in the bulk crystal, on HSE06's scale, with no like correction to the defect's levels": {"known_error": "G₀W₀'s edges aren't shown to be better than the hybrids'. It has no vertex terms or vibrations, its gap of Si is 1.41 eV, or 26% over the 1.12 measured at room temperature, and a start from r²SCAN made seven crystals' gaps 6 to 15% narrower.", "β-Ga₂O₃": {"valence": -1.09, "conduction": 4.38}}}, "binding_energy_eV": {"against a free F atom": {"with both in charge +1": {"HSE06": 6.85, "HISS": 7.12, "r²SCAN": 7.1}, "at the valence edge": {"HSE06": 3.11, "HISS": 2.6, "r²SCAN": 4.29}, "at mid-gap": {"HSE06": 5.21, "HISS": 5.27, "r²SCAN": 5.8}, "at the conduction edge": {"HSE06": 5.9, "HISS": 5.81, "r²SCAN": 6.45}}, "against interstitial F, as found at one place 5.7 Å into the amorphous SiO₂": {"at the valence edge, where HSE06 gives that the charge 0": {"HSE06": 0.65, "r²SCAN": 1.54}, "at mid-gap, where HSE06 gives that the charge −1": {"HSE06": 2.18, "r²SCAN": 2.19}, "at the conduction edge, where HSE06 gives that the charge −1": {"HSE06": 0.77, "r²SCAN": 1.32}}}, "reaction_energy_at_mid-gap_eV": {"exchanging atoms with F₂ molecules": {"HSE06": -4.43, "HISS": -4.63, "r²SCAN": -4.94}, "from HF, giving off 1/2 H₂": {"HSE06": -1.53, "HISS": -1.59, "r²SCAN": -2.13}}, "effect on the gap of β-Ga₂O₃": {"bare, it has a deep level in the gap; with the passivant, it has the charge +1 across the gap, as a fixed charge or an ionised donor": ["HSE06", "HISS", "r²SCAN"]}, "lowest_held_charges_as_the_Fermi_level_rises_through_that_gap": {"bare": {"HSE06": ["+2", "0"], "HISS": ["+2", "0"], "TASK": ["+2", "0"], "r²SCAN": ["+2", "0"]}, "passivated": {"HSE06": ["+1"], "HISS": ["+1"], "r²SCAN": ["+1"]}}, "charge_transition_levels_eV": {"bare": {"+2/+1, which are never the lowest together in HSE06": {"HSE06": 3.74, "HISS": 4.52, "TASK": 3.34, "r²SCAN": 2.81}, "+2/0": {"HSE06": 3.49, "HISS": 4.28, "TASK": 2.92, "r²SCAN": 2.59}, "+1/0, which are never the lowest together in HSE06": {"HSE06": 3.24, "HISS": 4.04, "TASK": 2.49, "r²SCAN": 2.37}}, "passivated": "No deep level was found."}, "agreement_of_the_functionals": {"spread_of_the_binding_energy_at_mid-gap": "0.59 eV, or 11% of HSE06's binding energy", "all_give_the_reaction_with_the_elements_one_sign": true, "all_give_one_effect_on_the_gap": true}, "bare_at_mid-gap_in_HSE06": [{"charge": "+2", "net_spin_moment_mu_B": 0, "atoms": [{"atom": "Si165", "bonds_angstrom": {"O189": 1.602, "O235": 1.604, "O227": 1.615, "O187": 1.778}, "bond_angles_degrees": [101.6, 107.7, 108.2, 108.9, 113.4, 116.2], "iao_charge": 1.85, "iao_charge_in_the_clean_stack": 1.83}, {"atom": "Ga46", "bonds_angstrom": {"O108": 1.852, "O113": 1.92, "O142": 1.93, "O102": 2.018, "O129": 2.09}, "iao_charge": 1.14, "iao_charge_in_the_clean_stack": 1.12}, {"atom": "Ga53", "bonds_angstrom": {"O95": 1.834, "O138": 1.843, "O116": 1.919, "O137": 1.943, "O113": 2.234}, "iao_charge": 1.14, "iao_charge_in_the_clean_stack": 1.12}, {"atom": "Ga47", "bonds_angstrom": {"O103": 1.837, "O125": 1.855, "O116": 1.984, "O102": 2.016, "O144": 2.084}, "iao_charge": 1.13, "iao_charge_in_the_clean_stack": 1.12}, {"atom": "Ga59", "bonds_angstrom": {"O149": 1.767, "O141": 1.814, "O137": 1.837, "O224": 2.299}, "bond_angles_degrees": [78.4, 88.3, 107.5, 109.7, 125.2, 149.9], "iao_charge": 1.18, "iao_charge_in_the_clean_stack": 1.16}, {"atom": "O220", "bonds_angstrom": {"Si174": 1.615, "Si182": 1.63}, "bond_angles_degrees": [137.1], "iao_charge": -0.9, "iao_charge_in_the_clean_stack": -0.84}], "distances_across_the_defect_angstrom": {"Ga53–Ga47": 3.4, "Ga46–Ga53": 3.42, "Ga46–Ga47": 3.51, "Si165–Ga46": 4.76, "Si165–Ga53": 5.0, "Si165–Ga47": 5.11}, "new_bonds_angstrom": {"Si165–O187": 1.78}, "broken_bonds_angstrom": {"Ga59–O220": 2.84}, "largest_move_of_a_host_atom_angstrom": {"within 5 Å": 1.49, "beyond": 0.57}, "included_correction_for_periodic_images_eV": 0.56}], "passivated_in_HSE06": [{"charge": "+1", "net_spin_moment_mu_B": 0, "atoms": [{"atom": "F250", "bonds_angstrom": {"Si165": 1.634}, "iao_charge": -0.49}], "new_bonds_angstrom": {"Si165–F250": 1.63}, "largest_move_of_a_host_atom_angstrom": {"within 5 Å": 0.36, "beyond": 0.23}, "included_correction_for_periodic_images_eV": 0.09, "near_atoms_angstrom": {"F250": [0.0, 0.0, 0.0], "Si165": [0.13, 0.24, 1.61], "O227": [0.82, -1.11, 2.12], "O235": [0.96, 1.63, 1.7], "O189": [-1.36, 0.35, 2.19], "Ga47": [-0.45, -1.91, -1.74], "Ga53": [-1.24, 1.36, -1.88], "Ga46": [2.07, 0.52, -1.77], "O137": [-2.65, 0.77, -0.72], "O142": [2.8, -0.5, -0.3], "O144": [0.61, -2.89, -0.3], "O138": [-0.49, 2.77, -0.95], "O116": [-1.17, -0.37, -2.73], "O102": [1.43, -1.32, -2.32], "O125": [-2.07, -2.06, -0.85], "O129": [2.08, 2.26, -0.61], "Ga56": [2.26, -2.21, -0.69]}}], "higher_forms_with_the_passivant": {"charge +1": {"r²SCAN": [{"eV_higher": 0.6, "net_spin_moment_mu_B": 0, "new_bonds_angstrom": {"Ga46–F250": 2.04, "Ga47–F250": 2.2, "Ga53–F250": 2.1, "Si165–O187": 1.81}, "broken_bonds_angstrom": {"Ga59–O220": 3.09}}]}}, "charges_tried_and_not_held_with_the_passivant": {"r²SCAN": {"0": "an electron lay in the stack's own empty states, wholly or in part"}}, "run_times": ["r²SCAN relaxation in our DFT code (249 atoms): 51 s on 16 vCPUs (AMD EPYC).", "search of the defect's forms with the learned potential PET-MAD, 6 runs (248 to 250 atoms): 168 to 676 s each on 16 vCPUs (AMD EPYC, Intel Xeon).", "r²SCAN single point with a search for lower states in our DFT code (249 atoms): 101 s on 16 vCPUs (AMD EPYC).", "r²SCAN rough single points on the proposed forms in our DFT code, 16 runs (248 to 250 atoms): 51 to 343 s each on 16 vCPUs (AMD EPYC, AMD EPYC 9755, Intel Xeon, Intel Xeon 6975P-C).", "r²SCAN relaxation in our DFT code, 58 runs (248 to 250 atoms): 10 to 43 s each on one H100.", "relaxations with a learned potential, and not DFT, 14 runs (248 to 250 atoms): 4 to 22 s each on one shared H100.", "r²SCAN single point with a search for lower states in our DFT code, 7 runs (248 to 250 atoms): 12 to 15 s each on one H100.", "HSE06 relaxation in our DFT code (249 atoms): 293 s on 16 vCPUs (AMD EPYC).", "HSE06 single point with a search for lower states in our DFT code (249 atoms): 37 s on one H200.", "HSE06 relaxation in our DFT code, 8 runs (248 to 250 atoms): 15 to 37 s each on one H100.", "HSE06 single point with a search for lower states in our DFT code, 7 runs (248 to 250 atoms): 34 to 52 s each on one H100.", "HISS single point with a search for lower states in our DFT code, 5 runs (248 to 249 atoms): 49 to 61 s each on one H100.", "TASK single point with a search for lower states in our DFT code, 3 runs (248 atoms): 12 to 16 s each on one H100.", "TASK single point with a search for lower states in our DFT code (249 atoms): 143 s on 16 vCPUs (AMD EPYC)."]}